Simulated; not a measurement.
{"material": "amorphous B₄₀Si₃₇Al₂₃ oxide", "family": "silicate glasses and oxynitrides", "design": {"base": "Al", "second": "B", "second_percent": 40, "third": "Si", "third_percent": 37, "fourth": null, "fourth_percent": 0, "nitrogen": 0}, "nominal_atomic_percent": {"Al": 8.57, "B": 14.9, "O": 62.76, "Si": 13.78}, "method": "One cell of this glass, which learned potentials quenched from the melt and DFT then relaxed. One cell's values scatter about the glass's. Springs kept the hot anions from pairing. So fast a quench leaves more disorder than a real glass has, and the composition may really crystallise or unmix. VASP then calculated the cells in r²SCAN+rVV10 at one k-point, without spin. A cell counts as relaxed if no force is over 0.15 eV/Å. A learned potential proposes how the ions follow a strain or a field, and directions in which it slides are pinned. That can leave one cell's modulus a fifth too high. The moduli are Voigt's averages, an upper bound. Neighbours are counted within 1.32 times the cation's usual distance to its three nearest anions, and their means are over the cations. The mean bond length averages each kind of bond's median. The formation energy is from the elements' crystals and molecules, whose runs had their own cutoff and k-meshes, with no correction. The electrons' responses are plain r²SCAN's. The spectrum is of independent electrons on a finer mesh, with the empty bands raised by HSE06's shift. Tauc's line is fitted where α is 30,000 to 200,000 per cm, and no gap is given where it ends well below the cells' lowest transitions. The index is at 633 nm, from ε∞ in a finite field, with that spectrum's dispersion.", "check_against_measurements": {"summary": "Against measurements on dense films and bulk glasses of oxides and oxynitrides, this method's mean error, and its root-mean-square error in a change, were: density 1% low and 5% (45 cases); Young's modulus 18% low and 21% (29 cases); index 1% high and 3% (34 cases); dielectric constant κ 3% low and 37% (76 cases); Tauc gap 13% low and 23% (31 cases, and 1 with no value). Over amorphous materials of all sorts, they were 1% high and 2% for 50 bond lengths, and 1% high and 13% for 53 coordination numbers. No formation energy or thermal conductivity was compared.", "properties": {"density": {"bar": "met", "least_change_taken_as_resolved": "12%"}, "Young's modulus": {"bar": "missed, with an error in a change of 21% (23% among films), against a bar of 11% and 64% for predicting no change", "least_change_taken_as_resolved": "26%"}, "refractive index": {"bar": "missed, with an error in a change of 4.1% among films, against a bar of 3.5% and 19% for predicting no change", "least_change_taken_as_resolved": "7%"}, "dielectric constant κ": {"bar": "missed, with an error in a change of 37% (45% among films), against a bar of 15% and 90% for predicting no change", "least_change_taken_as_resolved": "57%"}, "Tauc gap": {"bar": "missed, with an error in a change of 23%, against a bar of 9% and 39% for predicting no change", "least_change_taken_as_resolved": "26%"}, "mean bond length": {"bar": "missed, with an error in a change of 2.7% among films, against a bar of 2% and 22% for predicting no change", "least_change_taken_as_resolved": "4%"}, "mean coordination number": {"bar": "missed, with an error in a change of 13% (15% among films), against a bar of 10% and 69% for predicting no change", "least_change_taken_as_resolved": "17%"}}}, "atoms_in_the_cell": {"Al": 8, "B": 16, "O": 64, "Si": 14}, "density_g_per_cm3": 2.275, "youngs_modulus_gpa": 51.358, "mean_coordination": 3.632, "mean_bond_length_angstrom": 1.577, "formation_energy_ev_per_atom": -2.813, "static_dielectric_constant": 4.842, "refractive_index": 1.509, "tauc_gap_ev": 7.408, "bulk_modulus_gpa": 31.358, "shear_modulus_gpa": 20.928, "electronic_dielectric_constant": 2.252, "hse06_gap_between_levels_at_gamma_ev": 6.616, "failures": [], "structure_from_the_learned_potential": {"cubic_cell_side_angstrom": 11.042, "positions_angstrom": {"Al": [[7.989, 5.499, 7.463], [10.17, 4.777, 9.526], [0.952, 5.138, 4.716], [7.431, 8.748, 7.977], [4.765, 2.015, 4.816], [7.146, 7.995, 4.763], [0.943, 8.397, 1.923], [5.253, 0.183, 6.857]], "B": [[9.615, 6.54, 5.156], [9.953, 7.067, 7.906], [2.422, 1.18, 3.361], [2.573, 2.075, 1.084], [2.874, 1.805, 6.803], [2.185, 4.243, 2.251], [10.662, 2.153, 9.654], [2.756, 4.26, 6.715], [9.3, 1.646, 0.281], [9.604, 1.935, 7.405], [5.836, 1.572, 9.865], [1.598, 0.011, 8.007], [3.334, 8.851, 0.14], [5.347, 6.579, 3.018], [8.216, 11.009, 6.996], [7.14, 3.386, 3.967]], "O": [[4.064, 7.796, 10.725], [3.847, 4.436, 7.52], [9.009, 5.326, 5.891], [7.006, 9.494, 3.932], [2.057, 8.692, 3.629], [7.396, 3.807, 2.694], [4.26, 1.708, 6.557], [8.807, 1.121, 6.645], [8.401, 6.074, 1.965], [4.171, 8.475, 5.275], [2.175, 0.064, 9.236], [10.856, 3.812, 4.585], [5.889, 3.21, 4.428], [6.729, 7.473, 10.895], [6.335, 5.322, 7.129], [1.8, 0.262, 4.154], [10.058, 1.481, 8.595], [0.132, 3.374, 9.524], [6.979, 4.552, 0.204], [6.36, 2.721, 9.335], [2.512, 3.488, 1.279], [2.189, 5.155, 5.912], [8.948, 9.819, 6.973], [6.926, 10.862, 7.379], [2.174, 8.667, 0.777], [8.663, 0.897, 1.208], [5.148, 5.849, 9.402], [2.153, 0.667, 6.961], [10.895, 6.469, 4.828], [9.22, 8.031, 0.413], [8.22, 3.1, 4.784], [11.033, 6.975, 1.888], [6.294, 1.066, 11.033], [2.227, 2.967, 6.73], [8.527, 7.163, 7.897], [10.722, 8.013, 7.335], [0.102, 9.761, 2.637], [6.33, 0.581, 2.529], [8.635, 2.671, 10.69], [9.846, 3.171, 6.914], [5.813, 8.272, 8.657], [10.576, 1.464, 10.88], [0.444, 10.362, 7.855], [9.999, 5.472, 0.017], [3.86, 10.128, 10.96], [3.153, 1.702, 10.986], [4.785, 0.93, 9.203], [0.096, 9.73, 5.33], [10.511, 5.925, 8.293], [6.204, 6.762, 4.031], [5.662, 5.722, 2.0], [8.791, 7.554, 5.001], [4.119, 7.226, 2.923], [4.354, 9.852, 7.308], [2.088, 1.239, 2.022], [3.345, 2.034, 3.848], [1.86, 5.019, 3.159], [7.24, 9.78, 0.91], [8.361, 4.482, 8.933], [6.495, 8.362, 6.397], [4.193, 6.966, 7.217], [4.436, 9.871, 3.124], [8.1, 9.344, 9.485], [5.527, 0.386, 4.99]], "Si": [[5.412, 7.364, 9.953], [4.897, 5.63, 7.798], [0.934, 9.949, 3.973], [7.147, 0.314, 1.152], [5.856, 10.521, 3.629], [3.717, 8.543, 3.77], [9.522, 3.766, 5.427], [3.493, 0.371, 10.098], [10.598, 9.519, 6.823], [7.508, 3.626, 10.073], [4.839, 8.388, 6.799], [7.132, 5.083, 1.733], [7.847, 8.68, 10.914], [9.685, 6.616, 1.086]]}}, "structure_relaxed_by_dft": {"cubic_cell_side_angstrom": 10.964, "positions_angstrom": {"Al": [[7.956, 5.435, 7.372], [10.146, 4.71, 9.451], [1.01, 5.187, 4.585], [7.37, 8.68, 7.963], [4.714, 2.03, 4.892], [7.067, 7.953, 4.748], [0.885, 8.332, 1.92], [5.13, 0.236, 7.032]], "B": [[9.571, 6.529, 5.089], [9.892, 6.989, 7.84], [2.436, 1.206, 3.324], [2.758, 2.071, 1.046], [2.705, 1.844, 6.739], [2.375, 4.257, 2.204], [10.617, 2.084, 9.569], [2.717, 4.287, 6.622], [9.262, 1.587, 0.286], [9.545, 1.912, 7.299], [5.861, 1.495, 9.755], [1.525, 0.021, 7.952], [3.279, 8.733, 0.134], [5.281, 6.575, 2.958], [8.096, 10.942, 6.985], [7.077, 3.332, 3.945]], "O": [[3.994, 7.65, 10.677], [3.806, 4.386, 7.451], [9.0, 5.292, 5.82], [6.932, 9.464, 3.948], [1.995, 8.677, 3.597], [7.158, 3.674, 2.622], [4.102, 1.708, 6.583], [8.65, 1.143, 6.599], [8.326, 5.923, 1.985], [4.099, 8.401, 5.239], [2.179, 0.142, 9.141], [10.865, 3.844, 4.446], [5.898, 3.187, 4.58], [6.673, 7.377, 10.874], [6.302, 5.263, 7.035], [1.717, 0.33, 4.079], [9.992, 1.45, 8.495], [0.178, 3.306, 9.469], [6.901, 4.491, 0.153], [6.381, 2.63, 9.204], [2.733, 3.476, 1.263], [2.238, 5.213, 5.794], [8.846, 9.757, 6.962], [6.83, 10.772, 7.421], [2.109, 8.618, 0.769], [8.607, 0.859, 1.223], [5.148, 5.761, 9.328], [1.931, 0.736, 6.88], [10.848, 6.49, 4.747], [9.134, 7.961, 0.525], [8.262, 3.096, 4.619], [10.958, 6.862, 1.923], [6.234, 1.035, 10.963], [2.104, 3.03, 6.631], [8.459, 7.089, 7.859], [10.626, 7.926, 7.217], [0.016, 9.696, 2.6], [6.278, 0.64, 2.572], [8.61, 2.637, 10.634], [9.876, 3.107, 6.764], [5.753, 8.23, 8.656], [10.523, 1.372, 10.781], [0.421, 10.21, 7.876], [9.901, 5.419, 0.0], [3.848, 9.991, 10.829], [3.33, 1.69, 10.863], [4.845, 0.803, 9.039], [0.044, 9.74, 5.3], [10.473, 5.857, 8.222], [6.135, 6.737, 3.981], [5.57, 5.687, 1.954], [8.712, 7.518, 4.965], [4.079, 7.27, 2.84], [4.222, 9.774, 7.29], [2.225, 1.232, 1.954], [3.334, 2.061, 3.864], [1.991, 5.05, 3.072], [7.124, 9.696, 0.96], [8.347, 4.396, 8.819], [6.418, 8.305, 6.382], [4.152, 6.909, 7.195], [4.361, 9.909, 3.162], [8.056, 9.255, 9.476], [5.47, 0.414, 5.077]], "Si": [[5.367, 7.271, 9.915], [4.874, 5.564, 7.726], [0.86, 9.935, 3.925], [7.078, 0.313, 1.197], [5.794, 10.52, 3.694], [3.654, 8.548, 3.737], [9.54, 3.754, 5.305], [3.519, 0.327, 9.984], [10.49, 9.449, 6.784], [7.491, 3.567, 9.972], [4.759, 8.339, 6.759], [7.021, 4.991, 1.696], [7.774, 8.601, 10.907], [9.603, 6.515, 1.123]]}}, "run_times": ["melt and quench on the learned potential PET-MAD-S 1.6 (with VASP's single points, to correct its pressure), 6 runs (102 atoms): 6,135 to 7,342 s each on 4 vCPUs (AMD EPYC).", "r²SCAN+rVV10 relaxation in VASP, 6 runs (102 atoms): 213 to 706 s each on 16 vCPUs (AMD EPYC, Intel Xeon).", "r²SCAN response to a field in VASP, 4 runs (102 atoms): 580 to 1,855 s each on 16 vCPUs (AMD EPYC, Intel Xeon).", "r²SCAN response to a field in VASP (again, by damped steps, as the Born charges had missed their sum rule), 3 runs (102 atoms): 1,411 to 2,695 s each on 16 vCPUs (AMD EPYC).", "r²SCAN+rVV10 force constants in VASP, 4 runs (102 atoms): 565 to 832 s each on 16 vCPUs (AMD EPYC, Intel Xeon).", "r²SCAN+rVV10 elastic constants in VASP, 5 runs (102 atoms): 539 to 1,014 s each on 16 vCPUs (AMD EPYC, Intel Xeon).", "HSE06 levels in VASP, 4 runs (102 atoms): 69 to 170 s each on 16 vCPUs (AMD EPYC, Intel Xeon).", "r²SCAN optical spectrum in VASP, 4 runs (102 atoms): 503 to 883 s each on 16 vCPUs (AMD EPYC).", "r²SCAN+rVV10 elastic constants in VASP, with no result: 1,104 s on 16 vCPUs (AMD EPYC)."]}